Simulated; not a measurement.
{"formula": "Ti3Te2", "space_group": "I4/mmm", "property": "electric field gradients and quadrupole couplings", "method": {"name": "r²SCAN+rVV10", "program": "dft", "known_error": "In our tests on 74 crystals, none a known magnet or with a U, 83 quadrupole couplings lay typically 10% from the measured ones, but small ones can be far off, and in four salts with nearly degenerate d orbitals Fe's Mössbauer splittings were mostly 1.6 to 3 times too large."}, "notes": ["The gradients are for atoms at rest. Vzz is the tensor's principal value of largest size. A coupling is the size of eQVzz/h, for the isotope's tabulated quadrupole moment Q (Stone, IAEA, INDC(NDS)-0833, 2021). A site's number counts its element's sites in the structure's order.", "Spin–orbit coupling is left out, which can move the gradients at and beside Te. In our tests it moved some heavy elements' by next to nothing, and Bi's in Bi₂Se₃ by over half.", "The gradients are those of the magnetic state, whose order, uneven filling of the orbitals or slight distortion can give a site a gradient or an asymmetry that the structure's symmetry forbids. Where it makes a site's atoms differ, the largest is given. An NQR line leaves out the hyperfine field of that order, which would split it."], "caution": "Some of these results are doubtful; see the notes after them.", "values": {"sites": {"Ti1": {"Vzz_1e21_V_per_m2": 2.38, "asymmetry": 0.02, "Vzz_axis": "along c (towards a neighbouring Te)", "isotope": "49Ti", "quadrupole_coupling_size_MHz": 14.2, "highest_NQR_line_MHz": 3.05}, "Ti2": {"Vzz_1e21_V_per_m2": 0.04}, "Te": {"Vzz_1e21_V_per_m2": 0.95, "asymmetry": 0.12}}}, "structure": {"cell": {"a": 3.524, "c": 17.754}, "sites": [["Ti", "2a", 0, 0, 0], ["Ti", "4e", 0, 0, 0.4141], ["Te", "4e", 0, 0, 0.1597]], "relaxed_in": "r²SCAN+rVV10", "starting_structure": "a calculated one from the Alexandria database"}, "ground_state": {"method": "r²SCAN+rVV10", "program": "dft", "energy_above_hull_meV_per_atom": 75, "magnetic_order": "antiferromagnetic"}, "notes_on_the_results": {"notes": ["At Te, a coarser mesh of k-points may change the gradient by up to a quarter, or by 0.04 × 10²¹ V/m² where it is small.", "At Ti2 the asymmetry comes out as 0.61, with Vzz along c (towards a neighbouring Ti), and 49Ti's coupling and highest NQR line as 0.218 and 0.045 MHz. Only Vzz is given as a value, and it shows only that the gradient is near zero, since in a metal so small a one may be mostly the k-mesh's noise.", "The remaining notes are on the crystal's structure and ground state.", "Only some starts reach its moments, and DFT often gives such a metal moments that the real one lacks, so this one's may not be real."]}, "run_times": {"this_property": ["r²SCAN+rVV10 single point with electric field gradients, 2 runs (10 atoms, spin-polarised): 2.5 min (972 k-points) and 3.9 min (1,944 k-points) on 16 vCPUs (AMD EPYC)."]}}